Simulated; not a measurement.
{"material": "amorphous SiO₂/largely crystalline HfO₂ with an oxide layer of 75% Ho and 25% Ce", "family": "dipole layers between amorphous silica and largely crystalline hafnia", "design": {"dopant": "Ho", "codopant": "Ce", "share": 25}, "added_cations_1e14_per_cm2": {"Ce": 1.81, "Ho": 5.44}, "method": "Learned potentials made this structure. NEP89 quenched the two films, and PET-MAD relaxed them, and then, with every mass set to 25 u, melted the middle of the stack at 5000 K, held it at 3200 K for 4.5 ps, cooled it to 1400 K in 9 ps and then to 100 K, and relaxed it. r²SCAN in our DFT code at 500 eV (PAW, Γ point, dipole correction) then relaxed it for up to 12 steps, towards 0.12 eV/Å. Atoms tagged 0 stayed where the potentials put them, and those tagged 2 moved as one body. The undoped stacks' and crystalline oxides' values were calculated beforehand in our DFT code, with the same PAW files. A threshold shift is the vacuum step of a blank, which is the same stack with a layer of HfO₂, less this stack's. The learned potential is poor for open 4f shells, so it melted Y in place of Ho, and only the DFT relaxation tells the two apart. There Ho is trivalent, with its 4f electrons held in the core, so their levels are left out of the gap.", "check_against_measurements": "This method missed its check: for six elements, differences between mean shifts were 0.32 V off, where 0.25 was allowed and predicting no change gives 0.44. That supports a large change's direction, and not its size. The other quantities are unchecked. No measured shift was compared for Ce. No measured shift was compared for Ho.", "limits": "There is no silicon channel, gate metal or fixed charge, and the layer was put at the interface by hand. The potentials have no explicit long-range electrostatics. PET-MAD's energies favour large dipoles more than r²SCAN's do, so it probably exaggerates differences between layers. The slab's free faces can set its gap. The melt's height is fixed by an assumed volume for each oxide, which the added thickness mostly repeats.", "note": "This is one small glass. Its step scatters from glass to glass by 0.6 to 1.2 V, depending on the layer, so only the mean of many is a prediction. A state's shares are as our DFT code divides it among the atoms, and another division would give other shares.", "caution": "Some of these results are doubtful; see the notes after them.", "zero_of_the_shifts": "The blank only adds HfO₂ to HfO₂, which should shift nothing, yet its vacuum step lies 0.26 ± 0.05 V from that of the stack with no layer, for an unknown cause. So the zero of these shifts is unsure by about that much, and those from the blank were mostly more negative than the measured ones.", "threshold_shift_of_all_cells_V": {"mean": -0.411, "standard_error": 0.067, "cells": 126, "mean_from_the_stack_with_no_layer": -0.133}, "r2SCAN": {"vacuum_step_hafnia_less_silica_eV": -1.959, "slab_gap_eV": 1.026, "highest_filled_state_shares": {"O": 0.95, "Si": 0.05, "Hf": 0.0, "Ce": 0.0, "Ho": 0.01}, "lowest_empty_state_shares": {"O": 0.04, "Si": 0.0, "Hf": 0.0, "Ce": 0.96, "Ho": 0.0}, "threshold_shift_V": 0.943, "largest_force_left_eV_per_angstrom": 0.042, "dopants": {"Ce": {"effective_coordination_number": 5.34, "oxygen_bond_angstrom": 2.251, "share_of_its_oxygens_on_Si": 0.25, "share_of_its_oxygens_on_Hf": 0.58}, "Ho": {"effective_coordination_number": 5.2, "oxygen_bond_angstrom": 2.253, "share_of_its_oxygens_on_Si": 0.56, "share_of_its_oxygens_on_Hf": 0.36}}, "Si_O_Si_bridges": 42, "oxygens_on_one_Si": 12, "O_O_bonds": 0}, "structure_from_the_learned_potentials": {"cell_angstrom": [10.5, 10.5, 29.0], "elements": "O Si O O O Si Si Si Si O O Si O O O O Si O O O O O O Si O Si O O O O O Si O O O O Si O O Si O O Si O Si Si O O O Si Si Si Si O Si Si O Si O O O Si Si O O O O O O O O O O Hf O O O Hf Hf Hf O O O Hf O O O O Hf Hf Hf Hf O Hf Hf O O O O O Hf Hf O O O Hf Hf Hf O O O O O O O Hf O O O O O O O Hf O O Hf Hf Hf O O Hf O O O O Hf O O O O O O Hf O O Ce O O Ho Ce Ho O O Ho Ho O Ho O O O Ho O O O", "tags": "100111011111110000011000110101110111101010111000010100011101000001110001222211122121211111112122112221212221222211121112211212122111221122112212111111111111111111111", "positions_angstrom": [[3.679, 8.158, 11.798], [4.524, 10.298, 5.695], [1.972, 4.996, 6.241], [3.022, 0.017, 9.44], [1.941, 5.476, 10.31], [3.406, 3.094, 11.832], [3.104, 3.962, 6.811], [2.573, 4.802, 14.006], [9.089, 10.113, 13.796], [1.286, 7.957, 10.729], [9.784, 6.453, 10.182], [2.125, 8.559, 11.998], [0.481, 0.833, 10.281], [7.447, 4.657, 10.699], [4.598, 0.019, 7.333], [3.506, 0.895, 5.032], [0.924, 6.164, 6.706], [7.426, 4.479, 6.088], [9.435, 8.549, 8.405], [9.347, 5.796, 14.741], [2.647, 2.041, 10.926], [1.912, 10.171, 6.636], [0.801, 6.593, 8.275], [9.848, 1.529, 6.039], [1.732, 8.145, 13.503], [8.693, 7.558, 9.557], [3.828, 8.836, 5.471], [7.223, 3.472, 12.998], [4.62, 3.964, 6.144], [4.283, 10.128, 14.702], [4.35, 6.485, 9.798], [0.87, 6.614, 9.886], [3.237, 8.404, 7.989], [4.346, 2.457, 12.986], [5.978, 7.189, 11.777], [2.298, 3.978, 12.629], [2.049, 0.604, 10.586], [7.57, 10.186, 7.288], [8.981, 2.491, 11.072], [2.565, 8.672, 6.515], [9.257, 0.253, 12.306], [9.697, 3.078, 6.446], [8.251, 3.724, 11.817], [8.232, 8.305, 10.86], [4.871, 7.695, 10.769], [2.15, 1.126, 5.914], [9.974, 0.565, 7.352], [9.91, 5.659, 6.322], [6.497, 2.114, 6.675], [3.456, 5.15, 9.771], [7.138, 0.727, 6.104], [9.451, 0.945, 10.849], [8.919, 4.444, 6.794], [8.658, 4.427, 8.412], [4.135, 9.626, 8.618], [7.325, 5.0, 9.11], [5.143, 8.956, 9.701], [10.185, 4.672, 13.911], [6.092, 4.233, 8.29], [2.081, 10.188, 11.928], [2.488, 2.455, 6.81], [8.942, 10.105, 8.17], [6.124, 3.7, 6.747], [1.508, 7.546, 6.032], [8.492, 1.073, 5.26], [7.466, 6.623, 8.925], [8.618, 0.316, 9.606], [0.156, 4.136, 18.368], [3.309, 4.565, 8.276], [6.03, 0.002, 5.159], [0.724, 1.404, 5.182], [4.163, 4.113, 10.817], [3.564, 2.754, 22.15], [5.314, 3.871, 22.432], [0.067, 5.281, 21.95], [5.307, 5.242, 23.901], [2.165, 6.513, 19.504], [7.007, 0.372, 19.738], [7.001, 5.566, 19.882], [7.066, 1.288, 23.541], [7.064, 0.031, 21.959], [8.739, 1.435, 20.083], [1.813, 10.492, 23.913], [5.51, 2.913, 17.797], [7.061, 8.005, 22.142], [5.393, 9.372, 20.284], [1.72, 9.345, 20.284], [6.999, 9.538, 18.162], [1.68, 8.165, 18.38], [3.57, 0.049, 19.88], [0.121, 5.514, 19.825], [1.665, 2.788, 18.27], [3.552, 5.282, 21.95], [8.781, 2.976, 18.587], [8.817, 3.87, 22.435], [8.81, 5.244, 23.902], [1.949, 1.292, 19.567], [7.074, 4.263, 18.398], [8.819, 10.492, 23.911], [5.314, 10.492, 23.915], [5.311, 9.122, 22.442], [3.593, 5.079, 19.861], [3.561, 0.03, 21.958], [5.033, 6.536, 19.575], [0.066, 2.755, 22.152], [3.557, 6.533, 23.535], [1.814, 3.872, 22.438], [10.456, 0.256, 19.77], [0.066, 0.032, 21.954], [0.06, 8.006, 22.145], [5.318, 2.435, 23.961], [1.806, 7.685, 23.965], [8.851, 4.173, 20.29], [0.048, 6.904, 18.344], [5.067, 1.311, 19.4], [3.565, 1.285, 23.541], [3.758, 5.906, 13.968], [8.805, 6.639, 20.053], [7.185, 1.68, 18.072], [1.817, 2.434, 23.968], [5.312, 7.682, 23.963], [1.981, 7.923, 16.384], [5.901, 4.069, 16.165], [7.059, 6.535, 23.531], [1.804, 4.063, 20.317], [7.057, 5.281, 21.946], [5.432, 8.18, 18.429], [8.812, 9.123, 22.438], [0.066, 1.284, 23.542], [10.302, 1.616, 18.131], [5.258, 8.249, 16.442], [8.848, 8.054, 18.509], [7.068, 2.756, 22.148], [8.807, 7.685, 23.962], [8.772, 9.423, 20.202], [3.569, 3.703, 18.28], [1.81, 9.123, 22.438], [3.559, 8.006, 22.151], [1.753, 1.89, 16.464], [7.084, 6.904, 18.267], [1.811, 5.243, 23.912], [8.815, 2.435, 23.968], [0.03, 9.427, 18.25], [0.06, 6.537, 23.535], [7.975, 0.367, 14.764], [10.397, 3.147, 14.276], [7.687, 5.543, 16.234], [3.185, 3.722, 15.054], [8.775, 3.462, 16.59], [6.213, 10.284, 15.972], [3.272, 1.498, 14.894], [0.044, 7.827, 15.12], [9.418, 4.792, 12.43], [5.367, 4.117, 20.35], [9.956, 1.731, 15.78], [3.625, 7.975, 14.853], [1.117, 5.491, 14.222], [5.499, 4.288, 14.045], [8.828, 7.704, 16.527], [8.856, 8.507, 13.699], [3.561, 9.15, 18.419], [7.927, 6.922, 12.506], [4.927, 1.542, 16.413], [10.445, 10.252, 14.726], [6.744, 6.053, 14.452]]}, "structure_after_r2SCAN": {"cell_angstrom": [10.5, 10.5, 29.0], "elements": "O Si O O O Si Si Si Si O O Si O O O O Si O O O O O O Si O Si O O O O O Si O O O O Si O O Si O O Si O Si Si O O O Si Si Si Si O Si Si O Si O O O Si Si O O O O O O O O O O Hf O O O Hf Hf Hf O O O Hf O O O O Hf Hf Hf Hf O Hf Hf O O O O O Hf Hf O O O Hf Hf Hf O O O O O O O Hf O O O O O O O Hf O O Hf Hf Hf O O Hf O O O O Hf O O O O O O Hf O O Ce O O Ho Ce Ho O O Ho Ho O Ho O O O Ho O O O", "tags": "100111011111110000011000110101110111101010111000010100011101000001110001222211122121211111112122112221212221222211121112211212122111221122112212111111111111111111111", "positions_angstrom": [[3.656, 8.216, 11.798], [4.524, 10.298, 5.695], [1.972, 4.996, 6.241], [2.99, -0.003, 9.386], [1.929, 5.54, 10.321], [3.392, 3.088, 11.65], [3.104, 3.962, 6.811], [2.551, 4.743, 13.832], [9.07, 10.0, 13.627], [1.298, 8.065, 10.594], [9.769, 6.524, 10.207], [2.092, 8.649, 11.887], [0.455, 0.849, 10.172], [7.426, 4.706, 10.671], [4.598, 0.019, 7.333], [3.506, 0.895, 5.032], [0.924, 6.164, 6.706], [7.426, 4.479, 6.088], [9.435, 8.549, 8.405], [9.344, 5.728, 14.572], [2.629, 2.116, 10.669], [1.912, 10.171, 6.636], [0.801, 6.593, 8.275], [9.848, 1.529, 6.039], [1.633, 8.16, 13.34], [8.658, 7.581, 9.514], [3.828, 8.836, 5.471], [7.254, 3.412, 12.903], [4.62, 3.964, 6.144], [4.199, 10.086, 14.411], [4.306, 6.562, 9.755], [0.854, 6.666, 9.869], [3.237, 8.404, 7.989], [4.342, 2.405, 12.763], [5.927, 7.168, 11.754], [2.25, 3.88, 12.488], [2.021, 0.653, 10.472], [7.57, 10.186, 7.288], [8.97, 2.497, 10.942], [2.565, 8.672, 6.515], [9.289, 0.25, 12.204], [9.697, 3.078, 6.446], [8.257, 3.708, 11.715], [8.103, 8.322, 10.776], [4.849, 7.735, 10.755], [2.15, 1.126, 5.914], [9.974, 0.565, 7.352], [9.91, 5.659, 6.322], [6.497, 2.114, 6.675], [3.433, 5.221, 9.738], [7.138, 0.727, 6.104], [9.44, 0.955, 10.764], [8.919, 4.444, 6.794], [8.658, 4.427, 8.412], [4.135, 9.626, 8.618], [7.318, 5.017, 9.071], [5.146, 8.998, 9.715], [10.193, 4.616, 13.746], [6.092, 4.233, 8.29], [2.079, 10.289, 11.859], [2.488, 2.455, 6.81], [8.942, 10.105, 8.17], [6.124, 3.7, 6.747], [1.508, 7.546, 6.032], [8.492, 1.073, 5.26], [7.467, 6.627, 8.85], [8.566, 0.305, 9.582], [0.052, 4.103, 17.975], [3.309, 4.565, 8.276], [6.03, 0.002, 5.159], [0.724, 1.404, 5.182], [4.18, 4.198, 10.776], [3.466, 2.702, 21.767], [5.216, 3.818, 22.049], [-0.031, 5.228, 21.567], [5.209, 5.189, 23.518], [2.038, 6.458, 19.175], [6.905, 0.325, 19.382], [6.893, 5.526, 19.514], [6.969, 1.235, 23.158], [6.966, -0.021, 21.576], [8.648, 1.374, 19.728], [1.715, 10.439, 23.53], [5.41, 2.883, 17.457], [6.963, 7.952, 21.759], [5.296, 9.319, 19.913], [1.631, 9.294, 19.916], [6.882, 9.521, 17.788], [1.603, 8.113, 18.047], [3.474, 0.016, 19.51], [0.029, 5.469, 19.435], [1.568, 2.76, 17.93], [3.454, 5.229, 21.567], [8.674, 2.914, 18.244], [8.72, 3.817, 22.052], [8.713, 5.192, 23.519], [1.852, 1.242, 19.202], [6.996, 4.232, 18.043], [8.721, 10.44, 23.528], [5.216, 10.44, 23.532], [5.214, 9.07, 22.059], [3.487, 5.029, 19.487], [3.463, -0.022, 21.575], [4.9, 6.474, 19.157], [-0.032, 2.702, 21.769], [3.46, 6.48, 23.152], [1.716, 3.82, 22.055], [10.372, 0.203, 19.403], [-0.032, -0.02, 21.571], [-0.038, 7.954, 21.762], [5.22, 2.382, 23.578], [1.708, 7.633, 23.582], [8.759, 4.119, 19.926], [-0.042, 6.856, 17.928], [4.965, 1.274, 19.065], [3.467, 1.233, 23.158], [3.726, 5.846, 13.734], [8.727, 6.579, 19.666], [7.07, 1.65, 17.747], [1.719, 2.382, 23.585], [5.214, 7.63, 23.58], [1.978, 7.829, 16.09], [5.811, 4.042, 15.84], [6.961, 6.483, 23.148], [1.696, 3.998, 19.932], [6.959, 5.228, 21.563], [5.333, 8.146, 18.064], [8.714, 9.07, 22.055], [-0.032, 1.231, 23.159], [10.212, 1.571, 17.792], [5.188, 8.206, 16.087], [8.765, 8.019, 18.148], [6.97, 2.703, 21.764], [8.71, 7.632, 23.579], [8.672, 9.372, 19.829], [3.464, 3.655, 17.917], [1.712, 9.07, 22.055], [3.462, 7.953, 21.768], [1.659, 1.83, 16.14], [6.986, 6.886, 17.944], [1.713, 5.19, 23.529], [8.717, 2.383, 23.585], [-0.041, 9.38, 17.883], [-0.038, 6.484, 23.152], [7.918, 0.244, 14.541], [10.418, 3.084, 14.065], [7.619, 5.494, 15.956], [3.171, 3.664, 14.869], [8.662, 3.363, 16.25], [6.119, 10.238, 15.657], [3.19, 1.434, 14.592], [0.012, 7.726, 14.924], [9.439, 4.759, 12.274], [5.266, 4.07, 19.962], [9.893, 1.647, 15.51], [3.577, 7.926, 14.538], [1.11, 5.452, 14.052], [5.462, 4.267, 13.752], [8.684, 7.696, 16.188], [8.902, 8.401, 13.46], [3.469, 9.129, 18.049], [7.919, 6.839, 12.33], [4.838, 1.483, 16.101], [10.392, 10.148, 14.589], [6.718, 5.999, 14.169]]}, "notes_on_the_results": {"known_limit": "Where our DFT code holds a lanthanide's 4f shell in the core, it uses pslibrary's PAW files with an added f projector. That projector was set by agreement with VASP, so a repeat in VASP isn't wholly independent. "}, "run_times": ["melt and quench of 2 cells with the learned potential PET-MAD, 64 runs (165 atoms): 2,097 to 5,542 s each on 4 vCPUs (AMD EPYC, Intel Xeon).", "r²SCAN relaxation in our DFT code, 128 runs (165 atoms): 341 to 6,477 s each on 16 vCPUs (AMD EPYC, Intel Xeon).", "HSE06 single point in our DFT code, 4 runs (165 atoms): 601 to 777 s each on 16 vCPUs (AMD EPYC)."]}